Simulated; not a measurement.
{"material": "amorphous Zr₀.₉Sr₀.₁O₁.₉ on monolayer MoTe₂", "family": "amorphous insulators on monolayer channels", "design": {"channel": "MoTe2", "host": "Zr", "guest": "Sr", "share": 0.1, "nitrogen": 0}, "what": "one periodic stack of amorphous Zr₀.₉Sr₀.₁O₁.₉ and monolayer MoTe₂, with two interfaces", "formula": "Mo12Sr5Zr42H8O93Te24", "method": "A stack is periodic, with one perfect trigonal prismatic sheet of 12 formula units between the two faces of a film of the insulator. The film was melted and quenched alone by the learned potential PET-MAD, with every mass set to 25 u, and four hydrogens on each face, which extra anions balance (two H₂O in an oxide). Restraints kept it within 21 Å, the anions apart, and each hydrogen on an anion near its face. That potential, with D3's dispersion, laid the sheet on the film and set the stack's height. Then r²SCAN+rVV10 relaxed its atoms for up to about eight steps at Γ, and r²SCAN at one other k-point lined up the sheet and the film's middle by the potentials at their atoms. The insulator's edges are medians over 6 cells of the glass alone, which PET-MAD quenched and r²SCAN relaxed. They are from PBE0 with 1/ε∞ of exact exchange, in one snapshot of PET-MAD's zero-point and 300 K vibrations. The sheet is cut from the 2H crystal, as r²SCAN+rVV10 relaxes that. Its edges are the free sheet's in HSE06, each moved as spin–orbit coupling moves r²SCAN's. The code is our DFT code, but for the crystal, the spin–orbit shifts and the glass's ε∞, which are VASP's.", "check_against_measurements": {"summary": "This method failed its check, against 20 barriers for holes by photoemission on MoS₂ and WS₂ of one or more layers. A change of insulator was 1.31 eV off (root mean square), where 0.5 was allowed and predicting no change gives 1.28. The values were 1.0 eV off, and the worst, one each of TiO₂ and ZnO, 2.5 eV. Three changes of channel on silica were 0.95 eV off, against 0.57. Six conduction edges by internal photoemission were from 0.4 eV too low to 1.4 eV too high. These figures are from before hydrogen was tethered to the anions in the melt. The channel's gap, which the barrier for electrons subtracts, is unchecked, as are the density, the permittivity and the bonds.", "properties": {}}, "caveats": ["The barriers rest on the dipoles of the film's faces, which the potential and the assumed amount of hydrogen set, and the standard errors leave that out. The potential feels no long-range field, and nothing keeps a film unpolarised. So a stack's barriers are for the film's middle, between faces whose own can differ by 2 eV. An insulator that is grown on a sheet may meet it quite differently, and its screening of the sheet's gap isn't included.", "A stack has a gap if r²SCAN gives it over 0.3 eV at its one k-point. The others are averaged in, and the mean is unsound if they are the majority.", "By our own rule, a cell is partly crystallised if its cations' strongest Bragg peak is over half a perfect crystal's. Glassy ones have 0.15 to 0.4 of it, and some lie between.", "The hybrid's gaps of these glasses can miss those of real films by about 2 eV either way. Silica's is 9.9 eV against a measured 8.9 (Afanas'ev and Stesmans, 2000).", "The quick quench leaves defects in some films, such as molecules of water, or silicon with under four anions."], "this_stack": {"electron_barrier_ev": 1.991, "hole_barrier_ev": 2.21, "r2scan_gap_at_one_k_point_ev": 1.518}, "mean_of_all_stacks": {"electron_barrier_ev": 1.732, "hole_barrier_ev": 2.469, "percent_with_a_gap": 100.0}, "partly_crystallised": false, "strongest_bragg_peak_of_the_cations": 0.348, "closest_pair_across_without_hydrogen": {"atoms": "Te–O", "angstrom": 3.07}, "hydrogens_on_no_anion": 0, "oxygens_with_two_or_more_hydrogens": 0, "quench_ps": 14.1, "structure_from_learned_potential": {"lattice_angstrom": [[12.271, 0.0, 0.0], [-6.135, 10.627, 0.0], [0.0, 0.0, 24.628]], "sites_fractional": [["Mo", 0.1506, 0.6434, 0.0694], ["Te", 0.8192, 0.3131, 0.9937], ["Te", 0.8203, 0.3118, 0.1411], ["Mo", 0.3188, 0.9787, 0.0685], ["Te", 0.9873, 0.6463, 0.9954], ["Te", 0.9861, 0.6461, 0.1422], ["Mo", 0.154, 0.146, 0.0681], ["Te", 0.8201, 0.8118, 0.9959], ["Te", 0.8205, 0.8134, 0.1419], ["Mo", 0.3197, 0.4798, 0.0684], ["Te", 0.9868, 0.1441, 0.9947], ["Te", 0.9867, 0.1466, 0.1402], ["Mo", 0.4877, 0.8135, 0.0689], ["Te", 0.153, 0.4795, 0.9948], ["Te", 0.1487, 0.4746, 0.1397], ["Mo", 0.4872, 0.3141, 0.0688], ["Te", 0.1528, 0.9785, 0.995], ["Te", 0.1539, 0.9799, 0.1414], ["Mo", 0.6543, 0.6465, 0.0694], ["Te", 0.3207, 0.3133, 0.9956], ["Te", 0.3198, 0.3136, 0.1413], ["Mo", 0.8197, 0.979, 0.0683], ["Te", 0.4891, 0.6472, 0.9967], ["Te", 0.4861, 0.6464, 0.1417], ["Mo", 0.6545, 0.1465, 0.0677], ["Te", 0.3166, 0.8076, 0.9978], ["Te", 0.3196, 0.8118, 0.1417], ["Mo", 0.821, 0.4794, 0.0686], ["Te", 0.4861, 0.1464, 0.9957], ["Te", 0.4873, 0.1461, 0.1407], ["Mo", 0.9872, 0.813, 0.0687], ["Te", 0.6546, 0.4809, 0.9964], ["Te", 0.6545, 0.4794, 0.1415], ["Mo", 0.9845, 0.311, 0.0665], ["Te", 0.654, 0.9788, 0.9952], ["Te", 0.6538, 0.9806, 0.1414], ["O", 0.766, 0.1195, 0.2957], ["O", 0.104, 0.1491, 0.6553], ["Zr", 0.0038, 0.6001, 0.4904], ["Zr", 0.8577, 0.2831, 0.3337], ["O", 0.0054, 0.7326, 0.346], ["Zr", 0.9868, 0.3838, 0.7602], ["O", 0.7689, 0.6475, 0.6676], ["O", 0.884, 0.2644, 0.5825], ["Zr", 0.8712, 0.5406, 0.3608], ["Zr", 0.7399, 0.9085, 0.443], ["O", 0.8113, 0.3817, 0.6754], ["O", 0.751, 0.8254, 0.5166], ["Zr", 0.1801, 0.1443, 0.7326], ["Sr", 0.4349, 0.2495, 0.8621], ["O", 0.0529, 0.8583, 0.8318], ["O", 0.246, 0.6083, 0.3671], ["O", 0.192, 0.7101, 0.8572], ["O", 0.0517, 0.3783, 0.3253], ["O", 0.4291, 0.9635, 0.6822], ["O", 0.9151, 0.715, 0.5155], ["Zr", 0.6845, 0.9399, 0.3163], ["O", 0.9775, 0.1071, 0.5615], ["Zr", 0.9592, 0.1849, 0.6332], ["O", 0.0613, 0.0165, 0.3546], ["O", 0.8241, 0.9515, 0.368], ["O", 0.6545, 0.7559, 0.6261], ["O", 0.7447, 0.2705, 0.5068], ["Zr", 0.91, 0.2228, 0.4989], ["O", 0.2723, 0.5675, 0.2463], ["O", 0.2629, 0.9317, 0.6033], ["Zr", 0.3132, 0.4665, 0.7968], ["O", 0.3012, 0.3445, 0.858], ["O", 0.0107, 0.5562, 0.7488], ["Sr", 0.5093, 0.4307, 0.6909], ["O", 0.7474, 0.7394, 0.8249], ["O", 0.9896, 0.4197, 0.4859], ["O", 0.6416, 0.7072, 0.419], ["O", 0.4683, 0.6651, 0.3479], ["O", 0.1033, 0.298, 0.4786], ["O", 0.8942, 0.6835, 0.7675], ["O", 0.8754, 0.5009, 0.5635], ["Zr", 0.8172, 0.6234, 0.5865], ["Zr", 0.9297, 0.8744, 0.7838], ["Zr", 0.407, 0.6752, 0.426], ["O", 0.891, 0.5767, 0.8544], ["O", 0.0244, 0.5525, 0.4013], ["O", 0.186, 0.816, 0.7391], ["Sr", 0.0541, 0.5056, 0.6191], ["O", 0.5349, 0.3665, 0.4696], ["O", 0.3662, 0.5929, 0.8687], ["O", 0.8033, 0.0165, 0.6509], ["O", 0.8986, 0.8332, 0.4361], ["O", 0.2402, 0.1629, 0.43], ["O", 0.5692, 0.8367, 0.8343], ["O", 0.9238, 0.8419, 0.5977], ["Zr", 0.5262, 0.9699, 0.4593], ["O", 0.4131, 0.5202, 0.462], ["Zr", 0.508, 0.3906, 0.5516], ["O", 0.9366, 0.0509, 0.4637], ["Zr", 0.7565, 0.653, 0.4598], ["O", 0.2857, 0.1131, 0.792], ["O", 0.8091, 0.5188, 0.4468], ["O", 0.7643, 0.6274, 0.3655], ["Zr", 0.3817, 0.0473, 0.7543], ["O", 0.2937, 0.3351, 0.7395], ["O", 0.3202, 0.3157, 0.5194], ["Zr", 0.3742, 0.7667, 0.8482], ["O", 0.237, 0.5608, 0.4669], ["O", 0.9331, 0.2462, 0.4047], ["O", 0.4892, 0.425, 0.3652], ["O", 0.6677, 0.0831, 0.7324], ["O", 0.3502, 0.6446, 0.5607], ["Zr", 0.9191, 0.8462, 0.3546], ["O", 0.0099, 0.3247, 0.689], ["Zr", 0.6511, 0.2974, 0.4495], ["O", 0.1289, 0.4024, 0.803], ["O", 0.5394, 0.1689, 0.7976], ["Zr", 0.1311, 0.849, 0.6658], ["Zr", 0.5496, 0.722, 0.5618], ["Zr", 0.5903, 0.599, 0.3416], ["O", 0.8138, 0.2872, 0.7886], ["O", 0.7221, 0.0525, 0.4791], ["O", 0.2114, 0.3412, 0.3879], ["Zr", 0.727, 0.3096, 0.587], ["Zr", 0.3692, 0.3515, 0.4273], ["Zr", 0.0807, 0.1544, 0.4076], ["O", 0.4572, 0.9372, 0.8937], ["O", 0.4549, 0.5195, 0.5779], ["O", 0.8764, 0.4427, 0.2986], ["O", 0.6678, 0.5774, 0.5316], ["Sr", 0.2708, 0.9973, 0.4721], ["O", 0.14, 0.6689, 0.5473], ["Zr", 0.1782, 0.7336, 0.3795], ["O", 0.5143, 0.8585, 0.5984], ["O", 0.4071, 0.9374, 0.5208], ["Zr", 0.1862, 0.1927, 0.5768], ["O", 0.3636, 0.8239, 0.419], ["O", 0.0281, 0.0651, 0.7783], ["Zr", 0.9504, 0.9225, 0.5221], ["O", 0.986, 0.6683, 0.6462], ["O", 0.7483, 0.3273, 0.3811], ["Zr", 0.7207, 0.5601, 0.8204], ["O", 0.6274, 0.148, 0.6347], ["O", 0.5164, 0.5611, 0.773], ["Zr", 0.2773, 0.4654, 0.5292], ["O", 0.59, 0.5711, 0.2605], ["O", 0.7728, 0.8601, 0.7386], ["O", 0.6071, 0.4484, 0.8711], ["O", 0.495, 0.2096, 0.6994], ["O", 0.7556, 0.8024, 0.2945], ["Zr", 0.6167, 0.978, 0.6631], ["Zr", 0.6055, 0.7507, 0.777], ["Zr", 0.4239, 0.1115, 0.6267], ["O", 0.2664, 0.8, 0.3078], ["O", 0.5329, 0.8001, 0.4842], ["Zr", 0.1058, 0.4291, 0.4144], ["O", 0.362, 0.2433, 0.6129], ["Zr", 0.3161, 0.7931, 0.5741], ["Zr", 0.3625, 0.7142, 0.2962], ["O", 0.5328, 0.8459, 0.2701], ["O", 0.5141, 0.1205, 0.4358], ["O", 0.2416, 0.7183, 0.6517], ["O", 0.3966, 0.8968, 0.7882], ["O", 0.6064, 0.9249, 0.3889], ["Zr", 0.856, 0.561, 0.7064], ["O", 0.1224, 0.7728, 0.4508], ["O", 0.257, 0.0457, 0.6898], ["Sr", 0.6462, 0.0618, 0.8318], ["Zr", 0.3495, 0.781, 0.7185], ["O", 0.6573, 0.4342, 0.6091], ["O", 0.9989, 0.8876, 0.7038], ["O", 0.3391, 0.6515, 0.7742], ["O", 0.1383, 0.033, 0.5334], ["O", 0.1573, 0.3489, 0.5875], ["Zr", 0.0654, 0.713, 0.8083], ["O", 0.5326, 0.2249, 0.5605], ["Zr", 0.6739, 0.2497, 0.7294], ["Zr", 0.8208, 0.8473, 0.6606], ["O", 0.5331, 0.8182, 0.7124], ["O", 0.6906, 0.4457, 0.7519], ["H", 0.5478, 0.4875, 0.2457], ["H", 0.734, 0.7542, 0.2611], ["H", 0.2938, 0.5023, 0.2438], ["H", 0.0989, 0.4449, 0.2996], ["H", 0.3853, 0.563, 0.9014], ["H", 0.3951, 0.9602, 0.9024], ["H", 0.213, 0.2888, 0.8651], ["H", 0.8897, 0.5356, 0.8878]]}, "structure_after_r2scan": {"lattice_angstrom": [[12.271, 0.0, 0.0], [-6.135, 10.627, 0.0], [0.0, 0.0, 24.628]], "sites_fractional": [["Mo", 0.158, 0.5948, 0.0714], ["Te", 0.8251, 0.2647, 0.9973], ["Te", 0.8273, 0.2634, 0.1442], ["Mo", 0.3256, 0.931, 0.0711], ["Te", 0.9923, 0.5963, 0.9985], ["Te", 0.9934, 0.5982, 0.1449], ["Mo", 0.1595, 0.0959, 0.0708], ["Te", 0.8268, 0.7627, 0.9971], ["Te", 0.8268, 0.7647, 0.1436], ["Mo", 0.3241, 0.4307, 0.0703], ["Te", 0.9939, 0.0961, 0.9968], ["Te", 0.9923, 0.0968, 0.1433], ["Mo", 0.4955, 0.767, 0.0703], ["Te", 0.158, 0.4303, 0.9967], ["Te", 0.1552, 0.4258, 0.1431], ["Mo", 0.4944, 0.2672, 0.0727], ["Te", 0.1603, 0.9304, 0.997], ["Te", 0.1596, 0.9306, 0.1444], ["Mo", 0.6606, 0.5974, 0.0711], ["Te", 0.3273, 0.264, 0.999], ["Te", 0.3246, 0.2647, 0.1442], ["Mo", 0.8269, 0.9303, 0.0699], ["Te", 0.4943, 0.5979, 0.9985], ["Te", 0.4922, 0.5986, 0.1426], ["Mo", 0.6612, 0.0977, 0.0708], ["Te", 0.3243, 0.7617, 0.999], ["Te", 0.3274, 0.7641, 0.1434], ["Mo", 0.8261, 0.4306, 0.072], ["Te", 0.4941, 0.1021, 0.0002], ["Te", 0.4941, 0.0976, 0.1444], ["Mo", 0.9941, 0.7647, 0.0707], ["Te", 0.6608, 0.4313, 0.9988], ["Te", 0.6609, 0.4328, 0.1455], ["Mo", 0.9914, 0.2621, 0.0693], ["Te", 0.6621, 0.9323, 0.9968], ["Te", 0.6623, 0.9321, 0.1439], ["O", 0.7643, 0.1326, 0.2945], ["O", 0.1075, 0.1659, 0.6565], ["Zr", 0.001, 0.6134, 0.4894], ["Zr", 0.856, 0.2968, 0.3317], ["O", 0.0038, 0.7462, 0.3456], ["Zr", 0.986, 0.3938, 0.7602], ["O", 0.7656, 0.6594, 0.6661], ["O", 0.8826, 0.2739, 0.5803], ["Zr", 0.8681, 0.5535, 0.3596], ["Zr", 0.7392, 0.9226, 0.4425], ["O", 0.8067, 0.3908, 0.6733], ["O", 0.7496, 0.8366, 0.5153], ["Zr", 0.1775, 0.1536, 0.7333], ["Sr", 0.4322, 0.2548, 0.8633], ["O", 0.0497, 0.8684, 0.8301], ["O", 0.2443, 0.6218, 0.3664], ["O", 0.1882, 0.7168, 0.8536], ["O", 0.0508, 0.3936, 0.3241], ["O", 0.4258, 0.9721, 0.682], ["O", 0.9125, 0.7265, 0.5141], ["Zr", 0.685, 0.9535, 0.3153], ["O", 0.9794, 0.1076, 0.5649], ["Zr", 0.9606, 0.198, 0.6321], ["O", 0.0608, 0.0319, 0.3552], ["O", 0.8244, 0.9681, 0.3681], ["O", 0.6554, 0.7747, 0.624], ["O", 0.7431, 0.2851, 0.5051], ["Zr", 0.9036, 0.2391, 0.4956], ["O", 0.2618, 0.5758, 0.2486], ["O", 0.2614, 0.942, 0.6034], ["Zr", 0.3143, 0.4768, 0.7983], ["O", 0.3061, 0.3587, 0.8603], ["O", 0.0029, 0.563, 0.7484], ["Sr", 0.505, 0.4369, 0.69], ["O", 0.7458, 0.7559, 0.825], ["O", 0.9867, 0.4344, 0.4836], ["O", 0.6388, 0.7213, 0.4176], ["O", 0.4638, 0.6722, 0.3465], ["O", 0.0997, 0.3117, 0.4776], ["O", 0.8867, 0.6945, 0.7655], ["O", 0.8736, 0.5124, 0.5624], ["Zr", 0.8152, 0.6344, 0.5852], ["Zr", 0.924, 0.8845, 0.7843], ["Zr", 0.407, 0.687, 0.4248], ["O", 0.8817, 0.5888, 0.8523], ["O", 0.0215, 0.5655, 0.3996], ["O", 0.1807, 0.8231, 0.7381], ["Sr", 0.0511, 0.5175, 0.6188], ["O", 0.5304, 0.3763, 0.4694], ["O", 0.3691, 0.6069, 0.8698], ["O", 0.8048, 0.0314, 0.6515], ["O", 0.8969, 0.8494, 0.4358], ["O", 0.2387, 0.1778, 0.429], ["O", 0.5679, 0.8501, 0.8334], ["O", 0.9245, 0.8512, 0.5973], ["Zr", 0.5231, 0.9809, 0.4579], ["O", 0.4132, 0.5332, 0.4623], ["Zr", 0.5053, 0.4016, 0.5513], ["O", 0.9341, 0.0676, 0.4647], ["Zr", 0.7548, 0.668, 0.4591], ["O", 0.2843, 0.1228, 0.7916], ["O", 0.8062, 0.5318, 0.4458], ["O", 0.7639, 0.6437, 0.366], ["Zr", 0.38, 0.0565, 0.7535], ["O", 0.295, 0.3455, 0.7412], ["O", 0.3165, 0.3267, 0.5186], ["Zr", 0.3716, 0.7767, 0.8485], ["O", 0.2364, 0.5727, 0.4655], ["O", 0.9319, 0.2608, 0.403], ["O", 0.491, 0.4389, 0.3655], ["O", 0.6615, 0.0916, 0.7315], ["O", 0.3481, 0.6551, 0.5595], ["Zr", 0.9198, 0.8619, 0.354], ["O", 0.008, 0.337, 0.6886], ["Zr", 0.649, 0.3115, 0.4478], ["O", 0.1318, 0.4168, 0.8026], ["O", 0.537, 0.1783, 0.797], ["Zr", 0.1268, 0.8596, 0.6657], ["Zr", 0.5476, 0.7326, 0.5604], ["Zr", 0.5899, 0.6113, 0.3405], ["O", 0.8127, 0.2955, 0.7874], ["O", 0.7192, 0.0663, 0.478], ["O", 0.21, 0.3554, 0.3877], ["Zr", 0.7244, 0.3195, 0.5864], ["Zr", 0.3678, 0.3648, 0.4267], ["Zr", 0.0773, 0.1688, 0.4079], ["O", 0.445, 0.9431, 0.8939], ["O", 0.4521, 0.5297, 0.5778], ["O", 0.8736, 0.4565, 0.2974], ["O", 0.6649, 0.5898, 0.5307], ["Sr", 0.2717, 0.0123, 0.4698], ["O", 0.137, 0.679, 0.5464], ["Zr", 0.1751, 0.746, 0.3781], ["O", 0.5107, 0.8699, 0.5971], ["O", 0.4026, 0.9475, 0.5192], ["Zr", 0.1858, 0.2023, 0.5766], ["O", 0.3639, 0.8361, 0.417], ["O", 0.0238, 0.076, 0.7782], ["Zr", 0.9501, 0.9378, 0.5228], ["O", 0.9824, 0.6774, 0.6461], ["O", 0.7476, 0.3412, 0.3799], ["Zr", 0.7068, 0.5709, 0.8175], ["O", 0.6242, 0.1552, 0.6325], ["O", 0.5256, 0.5711, 0.7751], ["Zr", 0.2735, 0.4758, 0.5281], ["O", 0.6055, 0.5833, 0.2607], ["O", 0.7686, 0.8689, 0.7369], ["O", 0.6023, 0.4579, 0.8699], ["O", 0.4936, 0.2187, 0.6983], ["O", 0.76, 0.8207, 0.2939], ["Zr", 0.6163, 0.9876, 0.6615], ["Zr", 0.601, 0.7621, 0.776], ["Zr", 0.4214, 0.1197, 0.626], ["O", 0.2651, 0.8134, 0.3072], ["O", 0.5313, 0.8128, 0.4833], ["Zr", 0.1048, 0.444, 0.4124], ["O", 0.3618, 0.2548, 0.6123], ["Zr", 0.3134, 0.8033, 0.5731], ["Zr", 0.36, 0.7265, 0.2955], ["O", 0.5316, 0.8555, 0.2703], ["O", 0.5135, 0.1335, 0.4347], ["O", 0.2398, 0.7271, 0.6511], ["O", 0.3926, 0.9046, 0.7872], ["O", 0.6047, 0.9357, 0.388], ["Zr", 0.8506, 0.5706, 0.7054], ["O", 0.1224, 0.7862, 0.4496], ["O", 0.2554, 0.0558, 0.6895], ["Sr", 0.6443, 0.0737, 0.8316], ["Zr", 0.3473, 0.7908, 0.7179], ["O", 0.6557, 0.4457, 0.608], ["O", 0.9977, 0.9013, 0.7035], ["O", 0.3475, 0.6624, 0.7732], ["O", 0.14, 0.0446, 0.5318], ["O", 0.1528, 0.3574, 0.5863], ["Zr", 0.0577, 0.7202, 0.8077], ["O", 0.5309, 0.2361, 0.5599], ["Zr", 0.672, 0.2596, 0.7285], ["Zr", 0.821, 0.8596, 0.6597], ["O", 0.5311, 0.8287, 0.7109], ["O", 0.6863, 0.453, 0.7502], ["H", 0.5829, 0.5031, 0.2445], ["H", 0.7411, 0.7708, 0.261], ["H", 0.2884, 0.515, 0.243], ["H", 0.0967, 0.4589, 0.2974], ["H", 0.4011, 0.5842, 0.9011], ["H", 0.3757, 0.9527, 0.9067], ["H", 0.2237, 0.3179, 0.8765], ["H", 0.8792, 0.5513, 0.887]]}, "definitions": "The barrier for holes is the channel's valence edge less the insulator's, and that for electrons is the insulator's conduction edge less the channel's. By our own rule, the glass's valence edge passes over one filled level for every 20 anions, which in oxides usually puts it 0.2 to 0.7 eV under the highest, and with nitrogen can put it further. Its conduction edge passes over up to as many empty levels that are spread over fewer than ten atoms.", "run_times": ["r²SCAN and HSE06 on the channel in our DFT code, 2 runs (3 to 12 atoms): 17 to 235 s each on 16 vCPUs (AMD EPYC, Intel Xeon).", "melt, quench and vibrations of the glass with PET-MAD, 6 runs (99 atoms): 1,407 to 3,397 s each on 4 vCPUs (AMD EPYC).", "r²SCAN relaxation of the glass in our DFT code, 6 runs (99 atoms): 95 to 653 s each on 16 vCPUs (AMD EPYC, Intel Xeon).", "levels of the glass in our DFT code, once with HSE06 and twice with dielectric-dependent PBE0, 6 runs (99 atoms): 239 to 383 s each on 16 vCPUs (AMD EPYC, Intel Xeon).", "melt and quench of the film with PET-MAD, 16 runs (148 atoms): 1,326 to 3,164 s each on 4 vCPUs (AMD EPYC, Intel Xeon).", "relaxation of the sheet on the film with PET-MAD and D3, 16 runs (184 atoms): 489 to 826 s each on 4 vCPUs (AMD EPYC).", "r²SCAN+rVV10 relaxation of the stack in our DFT code, 16 runs (184 atoms): 128 to 544 s each on 16 vCPUs (AMD EPYC, Intel Xeon)."]}